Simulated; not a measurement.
{"formula": "Y2Ni5Cu5", "space_group": "Pmmm", "property": "optical response and colour of a metal", "method": {"name": "r²SCAN", "program": "dft", "known_error": "In our tests on 21 metals, its reflectance near 633 nm missed the measured one by 4 percentage points in the median, but by 19 to 28 in copper, TiN and AuAl₂, and in an earlier test by 38 in VN."}, "notes": ["The spectrum is that of independent particles, without local fields or spin–orbit coupling. The free electrons' damping isn't calculated, but taken as 0.1 eV. The transitions between bands are smeared by 0.1 eV, and their lifetimes, which would smooth peaks and dips, are left out.", "A reflectance is a flat surface's at normal incidence, and the colour is that of its mirror reflection in daylight. They and ε are means over polarisations. The film is free-standing and has that mean ε, and the sunlight is AM1.5G. The sphere is far smaller than the wavelength, and a value for a range is a mean over photon energy.", "r²SCAN puts the filled d bands of Cu too high, so any transitions from them begin too low, in a true metal by some tenths of an eV.", "The lowest plasmon is taken as the first energy at which ε₁ rises through zero with an ε₂ under 2, or under 5 if that zero is sharp. The strongest peak of energy loss can lie far higher. Over 8 eV ε₁ often grazes zero, so the plasmon can be many eV wide, and another zero could have counted. Its energy hasn't been tested against measurement."], "values": {"unscreened_plasma_energy_of_free_electrons_eV": 4.08, "polarisation_of_plasmon_and_onset": "none, as they are those of the mean ε", "lowest_plasmon_eV": 12.76, "interband_onset_eV": null, "reflectance_percent": {"450 nm": 59, "550 nm": 59, "633 nm": 59, "650 nm": 60}, "permittivity_at_633_nm": {"ε1": -5.2, "ε2": 18}, "interband_ε2": {"0.5 eV": 105, "0.75 eV": 71, "1 eV": 45, "1.25 eV": 32, "1.5 eV": 24, "2 eV": 18, "3 eV": 10, "5 eV": 5.8}, "plasmonic_quality_−ε1/ε2_at_633_nm": 0.29, "colour_CIELAB": {"L*": 82, "a*": -2, "b*": 0, "C*": 2}, "sunlight_absorbed_by_an_opaque_piece_percent": 34, "daylight_through_a_10_nm_film_percent": 23, "width_of_hyperbolic_range_eV": 0.0, "absorption_of_a_small_sphere_in_water_um2_per_um3": {"400 to 700 nm": 18, "700 to 1350 nm": 4.4}, "mean_interband_ε2_from_800_to_2500_nm": 52}, "structure": {"cell": {"a": 3.989, "b": 4.901, "c": 8.446}, "sites": [["Y", "1a", 0, 0, 0], ["Y", "1g", 0, 0.5, 0.5], ["Ni", "1d", 0.5, 0, 0.5], ["Ni", "2q", 0, 0, 0.3386], ["Ni", "2r", 0, 0.5, 0.1654], ["Cu", "1f", 0.5, 0.5, 0], ["Cu", "4v", 0.5, 0.2494, 0.2514]], "relaxed_in": "r²SCAN", "starting_structure": "a calculated one from the Open Quantum Materials Database"}, "ground_state": {"method": "r²SCAN", "program": "dft", "energy_above_hull_meV_per_atom": 0, "magnetic_order": "none"}, "notes_on_the_results": {"notes": ["The free electrons' plasma energy is 4.08 eV (4.1 along a, 4.1 along b and 4.0 along c). The mean ε₁ first rises through zero at 8.00 eV, but with an ε₂ of 2.3 that is too damped to count as a plasmon. With such a loss a zero counts only if its width is under a fifth of its energy, and this one's width is 2.81 eV. The lowest zero that is sharp, or has little loss, is the plasmon at 12.76 eV.", "The mean ε₂ of the transitions between bands is already over 1 at 0.3 eV, the lowest energy that is looked at, so no onset is given. A clear window, in which it stays under 1 just above the plasmon, is looked for only where the plasmon lies under 5 eV.", "At 633 nm, depending on the polarisation, it reflects 63% along a, 54% along b and 61% along c, a contrast of 9 points.", "The absorption of a small sphere of it in water has no strong, clear peak between 0.5 and 5 eV, but rises to 84 μm² per μm³ by 5 eV. The sphere's plasmon needs ε₁ near −3.5 and a small ε₂.", "From 7.08 eV to 8 eV, the highest that is looked at, ε₁ is negative for one polarisation and positive for another, and that is the widest of several such stretches. But to count as hyperbolic it has to be larger in size than ε₂ in both, and no such range is 0.05 eV wide. Within that stretch it comes nearest at 7.88 eV, where ε is 0.78 + 2.4i along a, −0.76 + 2.3i along b and −0.60 + 2.4i along c."]}, "run_times": {"this_property": ["r²SCAN single point with independent-particle optics (12 atoms, 378 k-points, 189-point k-mesh for the optics, 192 bands, k·p interpolation between the k-points): 3.3 min on 4 vCPUs (AMD EPYC)."]}}